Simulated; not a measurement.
{"formula": "La2Pt6SiB", "space_group": "I4mm", "property": "electric field gradients and quadrupole couplings", "method": {"name": "r²SCAN", "program": "dft", "known_error": "These runs use's own PAW data, which differ from the ground state's."}, "notes": ["The gradients are for atoms at rest. Vzz is the tensor's principal value of largest size. A coupling is the size of eQVzz/h, for the isotope's tabulated quadrupole moment Q (Stone, IAEA, INDC(NDS)-0833, 2021). A site's number counts its element's sites in the structure's order.", "Spin–orbit coupling is left out, which can move the gradients at and beside Pt. In our tests it moved some heavy elements' by next to nothing, and Bi's in Bi₂Se₃ by over half."], "caution": "Some of these results are doubtful; see the notes after them.", "values": {"sites": {"La": {"Vzz_1e21_V_per_m2": 1.56, "asymmetry": 0.23, "isotope": "139La", "quadrupole_coupling_size_MHz": 7.79, "highest_NQR_line_MHz": 1.66}, "Pt1": {"Vzz_1e21_V_per_m2": -36.3, "asymmetry": 0.0, "Vzz_axis": "along c (towards a neighbouring B)"}, "Pt2": {"Vzz_1e21_V_per_m2": -32.5, "asymmetry": 0.0, "Vzz_axis": "along c (towards a neighbouring Si)"}, "Pt3": {"Vzz_1e21_V_per_m2": 13.0, "asymmetry": 0.74, "Vzz_axis": "at 57° to its shortest bond (to B)"}, "Si": {"Vzz_1e21_V_per_m2": -1.08, "asymmetry": 0.0}, "B": {"Vzz_1e21_V_per_m2": -0.74, "asymmetry": 0.0, "isotope": "11B", "quadrupole_coupling_size_MHz": 0.73, "highest_NQR_line_MHz": 0.365}}}, "structure": {"cell": {"a": 5.798, "c": 10.621}, "sites": [["La", "4b", 0, 0.5, 0], ["Pt", "2a", 0, 0, 0.0571], ["Pt", "2a", 0, 0, 0.5672], ["Pt", "8c", 0.2407, 0.2407, 0.7531], ["Si", "2a", 0, 0, 0.3508], ["B", "2a", 0, 0, 0.8573]], "relaxed_in": "r²SCAN", "starting_structure": "a calculated one from the Alexandria database"}, "ground_state": {"method": "r²SCAN", "program": "dft", "energy_above_hull_meV_per_atom": 20, "magnetic_order": "none"}, "notes_on_the_results": {"notes": ["By Löwdin's projections in the DFT code, Pt1's d orbitals hold 8.94 electrons, and dxy + dx²−y² − (dxz + dyz)/2 − dz² is +0.14, with z along the axis of Vzz; Pt2's d orbitals hold 9.00 electrons, and dxy + dx²−y² − (dxz + dyz)/2 − dz² is +0.09, with z along the axis of Vzz; Pt3's d orbitals hold 8.97 electrons, and dxy + dx²−y² − (dxz + dyz)/2 − dz² is −0.09, with z along the axis of Vzz. These counts move charge from anions to cations, so they compare only between sites with like neighbours, and to about 0.03 electron. A positive imbalance makes Vzz more positive, but uneven p orbitals, which aren't counted, often outweigh it.", "The gradient at Pt1, Pt2 and Pt3 is what is left of large parts that cancel.", "At La, Si and B, a coarser mesh of k-points may change the gradient by up to a quarter, or by 0.04 × 10²¹ V/m² where it is small.", "We haven't compared a gradient at Pt1, Pt2 and Pt3 with measurement, so the known error doesn't cover it."]}, "run_times": {"this_property": ["r²SCAN single point with electric field gradients (10 atoms, 2,304 k-points): 90 s on 4 vCPUs (Intel Xeon).", "r²SCAN single point with electric field gradients on a coarser k-mesh as a check (10 atoms, 1,024 k-points): 90 s on 4 vCPUs (Intel Xeon).", "r²SCAN single point (10 atoms, 600 k-points): 36 s on 4 vCPUs (AMD EPYC).", "Together these used 14 vCPU-minutes."]}}